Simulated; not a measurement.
{"formula": "KEuFe4P4", "space_group": "P4/mmm", "property": "plasma frequency and Fermi velocity", "method": {"name": "r²SCAN", "program": "The DFT code and BoltzTraP2 26.3.1", "known_error": "In our tests on 28 metals, its plasma frequencies missed the measured ones by 13% in the median and were mostly too high, most of all in the magnets Fe and FeSn, at 1.7 and 2.6 times the measured."}, "notes": ["BoltzTraP2 interpolated the bands from 444 irreducible k-points. The sums over the Fermi surface are at 300 K, without spin–orbit coupling, averaged over magnetic domains. The plasma frequency is Drude's, unscreened. All electrons are taken to have one mean free path λ, which isn't calculated. Correlations that make electrons heavier are left out.", "These are the figures of the magnetic order that is given, and can change much with that order.", "The remaining notes are on the crystal's structure and ground state.", "r²SCAN puts Eu's filled 4f levels too high, which narrows the gap of a compound of divalent Eu or closes it, and its volume can be 5% too small. r²SCAN puts the magnetic metals Cr, Fe and Co too low in energy beside many of their compounds, so one that has been made can seem unstable, most of all where that element is among its competing phases.", "In square sheets of Fe in tetrahedra, r²SCAN gives moments that are too large, and often a gap. Real crystals with such sheets are mostly metals, with smaller moments or, as in FeSe and LiFeAs, no magnetic order.", "r²SCAN can give a metal moments that are too large, or that the real one lacks, and can choose the wrong order."], "caution": "The crystal's structure or ground state is in some doubt; see the notes after the results.", "structure": {"cell": {"a": 3.843, "c": 12.144}, "sites": [["K", "1a", 0, 0, 0], ["Eu", "1d", 0.5, 0.5, 0.5], ["Fe", "4i", 0, 0.5, 0.2697], ["P", "2g", 0, 0, 0.371], ["P", "2h", 0.5, 0.5, 0.171]], "relaxed_in": "r²SCAN", "starting_structure": "a calculated one, made by putting other elements into a structure from the Materials Project or the Crystallography Open Database and relaxing it with the learned potential PET-OMat"}, "values": {"plasma_frequency_eV": 1.07, "rms_fermi_velocity_1e5_m_per_s": 1.02, "resistivity_times_mean_free_path_1e-16_ohm_m2": 48.5, "lowest_plasma_frequency_eV": 0.69, "highest_plasma_frequency_eV": 1.21, "resistivity_times_mean_free_path_along_best_axis_1e-16_ohm_m2": 38.8, "resistivity_times_mean_free_path_along_worst_axis_1e-16_ohm_m2": 97.1}, "ground_state": {"method": "r²SCAN", "program": "dft", "energy_above_hull_meV_per_atom": 6, "magnetic_order": "antiferromagnetic"}, "notes_on_the_results": {"notes": ["The plasma frequency is 1.21 eV in the ab plane and 0.69 along c, with a root mean square of 1.07. On their own k-mesh, these sums have 0.75 states per eV and atom at the Fermi level.", "The resistivity times λ is 38.8 × 10⁻¹⁶ Ω m² in the ab plane and 97.1 along c, with a harmonic mean of 48.5.", "The remaining notes are on the crystal's structure and ground state.", "In its magnetic order, a distortion strains the crystal by up to 1.2% and shifts atoms by up to 0.01 Å, which is averaged out in the structure that is given."]}, "run_times": {"this_property": ["r²SCAN single point with band energies, 6 runs (20 atoms, 400 k-points, spin-polarised): from 62 s (bands at 64 k-points) to 3.5 min (bands at 320 k-points) on 16 vCPUs, summing to 11 min.", "BoltzTraP2, band interpolation and Boltzmann transport, 3 runs (20 atoms, 26 bands): from 4 s (64 irreducible k-points) to 6 s (167 irreducible k-points) on 4 vCPUs (AMD EPYC), summing to 14 s.", "Together these used 3.1 vCPU-hours."]}}